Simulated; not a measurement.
{"formula": "Sr3InRhO6", "space_group": "R-3c", "property": "point defect", "of": {"defect": "Li on Sr's site"}, "method": {"name": "r²SCAN supercell at one k-point, searched from several starting structures in PBEsol, corrected for its size, and set against HSE06's band edges", "program": "VASP 6.6.1, with our DFT code for the band edges and the permittivity, and pydefect 0.10.1 for the correction", "known_error": "Twenty-four acceptors' levels were 0.26 eV from measured ones on average, and mostly too deep, and localised holes were up to 0.8 eV too deep; formation energies were 0.5 eV off for Schottky and Frenkel pairs, nearly all in halides, and a like calculation of neutral oxygen vacancies was 0.8 eV off."}, "notes": ["Charges from +1 to −1 were calculated, in a supercell of 66 atoms whose images lie 9.6 Å apart. There, at one mean-value k-point, away from Γ, VASP relaxed nine defect structures with PBEsol, and then, with r²SCAN, the best at each charge that the defect held. A relaxation stops, often at its first step in the second functional, once it is predicted to gain under 4 meV more in the first or 8 meV in the second, and that gain is counted. One that runs out of steps may have up to 50 meV left. The size correction (after Kumagai and Oba) uses a static permittivity of 12.1 to 13.8 by axis.", "Only the nearest neighbours are listed, so longer bonds may be left out. In such a compound of Rh, HSE06's gap may be too wide as well as too narrow, and the levels' depths err with it. The edges' error also passes into the formation energies of charged states, and of those with a shallow or localised carrier.", "The remaining notes are on the crystal's structure and ground state.", "The gap of an oxide of Zn, Cd, In or tetravalent Sn in r²SCAN is often half the real one."], "caution": "Some of these results are doubtful; see the notes after them.", "values": {"host_band_gap_eV": 3.32, "stable_charges": [0, -1], "further_charges_may_be_stable": true, "transition_levels": [{"charges": "0/-1", "above_valence_band_eV": 0.84, "below_conduction_band_eV": 2.48, "kind": "hole localised at the defect"}], "formation_energy_with_fermi_level_at_valence_band_top_eV": {"0": 1.37, "-1": 2.21}, "formation_energy_with_fermi_level_in_mid_gap_eV": 0.55, "growth_for_these_energies": {"favours_the_defect": "most", "chemical_potentials_from_elements_at_0_K_eV": {"Li": -2.42, "Sr": -5.0}, "in_equilibrium_with": ["O₂ gas at 1000 K and 1 bar", "solid LiInO₂ from the Materials Project", "solid Li₂RhO₃ from the Materials Project"]}, "unpaired_electrons": {"0": 1, "-1": 0}, "capture_of_a_carrier": {"charge_before": 0, "captures": "electron", "zero_phonon_line_eV": 2.48, "relaxation_energy_eV": 0.66, "mean_phonon_energy_meV": 60, "huang_rhys_factor": 11.1, "classical_barrier_to_nonradiative_capture_eV": 1.25, "emission_peak_if_radiative_eV": 1.82, "emission_width_at_300_K_eV": 0.52}}, "structure": {"cell": {"a": 9.631, "c": 11.425}, "sites": [["Sr", "18e", 0.3694, 0, 0.25], ["In", "6a", 0, 0, 0.25], ["Rh", "6b", 0, 0, 0], ["O", "36f", 0.0206, 0.1748, 0.385]], "relaxed_in": "r²SCAN", "starting_structure": "a calculated one from the Materials Project"}, "ground_state": {"method": "r²SCAN", "program": "our DFT code", "energy_above_hull_meV_per_atom": 0, "magnetic_order": "none"}, "notes_on_the_results": {"notes": ["Aligned by the mean electrostatic potential, HSE06's valence-band top lies 0.97 eV below r²SCAN's, and its conduction-band bottom 0.19 eV above r²SCAN's, whose gap is 2.16 eV with the supercell's settings. Unless it is said below, a deep level stays put while those edges move, so its depth changes by that edge's shift.", "At the level (0/−1) the hole is localised on a single Rh (one with 6 O neighbours). Its energy is taken from the orbital that it empties, in the distorted cell with that orbital filled, since r²SCAN would spread it out, and moves with the valence-band top from r²SCAN to HSE06. It isn't known whether the defect can turn positive, since no starting structure put a second hole into the first one's distortion.", "At a charge of −1, it has 4 O at 2.02 to 2.83 Å, where Sr had 8 O at 2.51 to 2.69 Å (of which 4 O are now 3.07 to 3.55 Å away), and lies 0.8 Å off the site. At a charge of 0 the defect has the localised hole. 70% of its orbital is on one Rh, with 7% on one O nearby. The Rh's 6 bonds to O, of 2.07 Å, shorten by between 0.02 and 0.08 Å. Farther out, one Li at 3.87 Å moves most, by 0.31 Å inwards.", "At a charge of 0 the defect can capture an electron from the conduction-band bottom, which frees 2.48 eV. The atoms then move, by 2.0 amu^½ Å in mass-weighted distance, and give 0.66 eV to phonons, so the emission peaks at 1.82 eV. Of that relaxation, 0.28 eV is the correction for the cell's size, mostly for the ions' polarisation beyond it. The motion and its forces are only those within the cell. By the forces that set off that motion, the phonons' mean energy is 60 meV, and so the Huang–Rhys factor is 11. That makes the band 0.47 eV wide at half its height in the cold, and 0.52 eV at 300 K. The two states' parabolas cross 1.3 eV up, which is the classical barrier to capture without light. Any error in HSE06's gap passes into these energies. Stiff modes rule the phonons' mean energy, so the Huang–Rhys factor is a lower bound. The electron is taken from its band's edge, though by this method it first traps itself in this crystal, by 0.55 eV, which would lower the zero-phonon line by as much. In our tests in GaN, this method's emission peaks were 0.15 to 0.9 eV too low.", "By this method a hole also traps itself in the perfect crystal, by 0.43 eV, so no more than the rest of its depth binds it to the defect.", "O₂ is taken as no richer than at 1000 K and 1 bar, and all else is at 0 K. With the Fermi level less than 1.11 eV below the conduction-band bottom its energy is below zero, so it would form until it had pushed the Fermi level back."]}, "run_times": {"this_property": ["Our DFT code, r²SCAN single point (22 atoms, 32 k-points): 10 s on 4 vCPUs (AMD EPYC).", "Our DFT code, HSE06 single point (22 atoms, 32 k-points): 38 s on 16 vCPUs (AMD EPYC).", "Our DFT code, r²SCAN single point with band energies (22 atoms, 54 k-points, bands at 4 k-points): 15 s on 4 vCPUs (AMD EPYC).", "Our DFT code, r²SCAN DFPT Γ-point phonons, permittivity and Born charges with their ground state (22 atoms, 54 k-points, further k-points of its own for the field's response): 60 s on 16 vCPUs (AMD EPYC).", "pydefect, finite-size charge corrections, 21 runs: 2 to 4 s each on 4 vCPUs (AMD EPYC), summing to 64 s.", "Its runs, timed or not, include those on the perfect crystal, and any on an element, but not those behind its hull of competing phases."]}}